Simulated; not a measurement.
{"formula": "Hf2Ni2Cu", "space_group": "P4/mbm", "property": "orbital make-up of the electronic states", "method": {"name": "r²SCAN, with Löwdin's projections of the states", "program": "our DFT code", "known_error": "In our tests on 61 crystals, our DFT code and VASP agreed within 0.05 eV on a centre and 1 point on a share nine times in ten, but another choice of orbitals often changes a share by 10 to 60% of itself, and typically moves a centre by 0.1 eV, or by 0.3 for an early metal's d and 0.7 for a metal's p."}, "notes": ["Our DFT code projects the states on free atoms' orbitals, made orthogonal by Löwdin's method, and our own script averages over energy, so counts and shares are approximate.", "A shell's centre is the mean energy of the middle 80% of its filled states, over all its element's atoms, and its marks are the means around their 10% and 90% points. Its count includes its share of the bonds, so a formally empty shell has one too.", "Energies are from the Fermi level, and states are counted down to −12 eV, or −17 for Hf 5d. A shell may have gaps between its marks, so its centre is a mean and needn't be a level. Weight in a distant band can pull a mark far out, and the centre too.", "Densities of states are of both spins, and are converged to about 5%, except beside narrow peaks and in dips. Those at the Fermi level are averaged over about 0.1 eV, so beside a steep edge they take in its tail.", "The rest of the states lies in shells that aren't named, such as most elements' outer s, or in no orbital, as between the atoms. Most metals' empty p shells aren't projected on, so their neighbours' counts and shares take in part of that weight.", "These states are calculated without spin–orbit coupling, which would split Hf 5d."], "structure": {"cell": {"a": 6.832, "c": 3.266}, "sites": [["Hf", "4g", 0.1746, 0.6746, 0], ["Ni", "4h", 0.3737, 0.8737, 0.5], ["Cu", "2b", 0, 0, 0.5]], "relaxed_in": "r²SCAN", "starting_structure": "a calculated one from the Alexandria database"}, "values": {"filled_shells": {"Hf 5d": {"electrons_per_atom": 3.2, "centre_eV": -2.62, "lower_mark_eV": -4.7, "upper_mark_eV": -0.3}, "Ni 3d": {"electrons_per_atom": 8.8, "centre_eV": -2.46, "lower_mark_eV": -3.8, "upper_mark_eV": -1.3}, "Cu 3d": {"electrons_per_atom": 9.7, "centre_eV": -3.03, "lower_mark_eV": -3.9, "upper_mark_eV": -2.1}}, "states_at_the_fermi_level_per_eV_per_atom": 0.63, "mean_states_per_eV_per_atom_in_ranges_from_the_fermi_level": {"−1.5 to 0 eV": 0.69, "−0.3 to 0 eV": 0.7, "0 to 0.3 eV": 0.62, "0 to 1.5 eV": 0.65}, "shares_at_the_fermi_level_percent": {"Hf 5d": 54, "Ni 3d": 19, "Cu 3d": 3, "the rest": 23}, "states_at_the_fermi_level_per_eV_per_atom_of_its_element": {"Hf 5d": 0.85, "Ni 3d": 0.31, "Cu 3d": 0.11}}, "ground_state": {"method": "r²SCAN", "program": "our DFT code", "energy_above_hull_meV_per_atom": 69, "magnetic_order": "none"}, "notes_on_the_results": {"notes": ["Within 1.5 eV of the Fermi level the density of states, per eV and atom and averaged over about 0.1 eV, is highest (0.86) at +1.45 eV. Within 1.5 eV of the Fermi level it is lowest (0.46) at +0.80 eV."]}, "run_times": {"this_property": ["Our DFT code, r²SCAN single point with density of states (10 atoms, 275 k-points, 2,000-point k-mesh for the density of states): 48 s on 16 vCPUs (Intel Xeon)."]}}